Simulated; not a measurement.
{"material": "LaScO₃/AgTa₀.₅Nb₀.₅O₃ on PbTiO₃(001)", "family": "junctions of perovskite oxides", "design": {"substrate": "PbTiO3", "face": "001", "first": "LaScO3", "second": "AgTa0.5Nb0.5O3"}, "junction": "LaScO₃/AgTa₀.₅Nb₀.₅O₃ on PbTiO₃(001)", "structure": "perovskite", "substrate": "PbTiO₃", "face": "(001)", "method": {"program": "dft", "version": "0.2.0 for most permittivities and relaxations of superlattices", "settings": "PAW at 520 eV. Each layer is relaxed in r²SCAN as a strained bulk crystal. Its band edges are those of a dielectric-dependent hybrid, which is PBE0 with its share of exact exchange set once to the inverse of the layer's electronic permittivity in r²SCAN. r²SCAN adds the shifts from a finer k-mesh and from spin–orbit coupling. The potentials at the atoms of an r²SCAN superlattice line up the two layers, whose middles are held while the interfaces relax, and the barriers are the mean of its two interfaces'."}, "check_against_measurements": {"summary": "The barrier for holes was compared with five measured junctions (Schafranek et al., 2011; Treske et al., 2015; Baniecki et al., 2017; Kim et al., 2019; Hoffmann et al., 2026), which are too few for a verdict. Two of the five are photoemission values that their authors think 0.3 and 0.4 eV too small, and two more junctions were left out since laboratories disagree. Its mean error was 0.58 eV in a value, more than the measured values' mean size of 0.34 eV, and 0.43 eV in a change between two junctions, which beats predicting no change (0.73 eV) only through one of the five. Two barriers calculated as 1.1 eV were measured as 0.16 and 0.30 eV, and one calculated as −0.54 eV as 0.15 eV. HSE06, which hadn't been chosen beforehand, did better on the same five, with 0.37 eV in a value and 0.16 eV in a change. The barrier for electrons did worse than predicting no change, with a mean error of 1.2 eV on six junctions, whose values were derived from valence offsets and gaps, or from tunnelling fits that their authors call underestimates (Kim et al., 2017 and 2019; Cho et al., 2021). Alloys and the gaps are unchecked.", "properties": {"barrier for holes": {"bar": "missed, with too few cases, an error in a change of 0.43 eV, against a bar of 0.35 and 0.73 for predicting no change, and an error in a value of 0.58 eV, against a bar of 0.17", "least_change_taken_as_resolved": "0.75 eV"}}, "failed": {"barrier for electrons": "an error in a change of 0.83 eV, against a bar of 0.13 and 0.27 for predicting no change"}}, "warnings": "An alloy is one small ordered cell, the interfaces are undoped, and the atoms don't vibrate. Whether a layer could be grown, or would relax its strain, separate or take another structure, is untested. Each bulk layer keeps a centre of inversion, so a ferroelectric is calculated unpolarised. The superlattice's free planes can polarise. In five junctions with a titanate, barring their moves in the plane changed the r²SCAN line-up by up to 0.05 eV. Relaxed in the DFT code's r²SCAN, eleven alloys' lattice constants lay from 0.1% below to 0.8% above the interpolated ones, so an alloy's strains can be out by that much. Two B cations in equal amounts are in rock-salt order, whose gap may be far from a random alloy's. The layers share an AO plane at one interface and a BO₂ plane at the other, and the barriers are the mean of the two. Those planes leave no charge even where the cations' valences differ, so any electron gas is left out.", "definitions": "The barrier for electrons is the second layer's conduction edge less the first's, and that for holes is the first's valence edge less the second's. Of the four methods, the last is the result, and the only one that the check against measurements speaks of. The substrate only sets the lattice in the plane. Strain is positive under tension, against a lattice that in an alloy is interpolated linearly between calculated ones.", "barriers_from_the_first_layer_into_the_second_eV": {"r²SCAN": {"electrons": -2.328, "holes": -0.273}, "HSE06": {"electrons": -2.702, "holes": -0.166}, "dielectric-dependent hybrid": {"electrons": -2.805, "holes": -0.556}, "that hybrid with spin–orbit coupling": {"electrons": -2.816, "holes": -0.635}}, "calculated_alignment": "straddling (type I)", "layers": [{"material": "LaScO₃", "is_an_ordered_model_of_an_alloy": false, "strains_along_the_cell_vectors_in_the_plane_percent": [-2.95, -2.95], "principal_strains_in_the_plane_percent": [-2.95, -2.95], "strain_along_the_growth_percent": 2.56, "mean_bonds_A": {"Sc–O": 2.08}, "mean_B_O_B_angles_degrees": {"in the plane": 147.7, "across the plane": 151.8}, "electronic_permittivity_r2scan": 4.66, "share_of_exact_exchange": 0.215, "orbitals_of_the_edges_r2scan": {"valence": {"O 2p": 0.958, "Sc 3p": 0.005, "La 5p": 0.011, "La 5d": 0.019, "La 4f": 0.006}, "conduction": {"O 2p": 0.029, "Sc 3d": 0.633, "La 5d": 0.121, "La 4f": 0.215}}, "gap_eV": {"r²SCAN": 4.499, "HSE06": 5.824, "dielectric-dependent hybrid": 6.212, "that hybrid with spin–orbit coupling": 6.212}, "structure_before_relaxing_A": {"symbols": ["O", "O", "O", "O", "O", "O", "O", "O", "O", "O", "O", "O", "Sc", "Sc", "Sc", "Sc", "La", "La", "La", "La"], "cell": [[5.564, 0.0, 0.0], [0.0, 5.564, 0.0], [0.0, 0.0, 8.253859]], "positions": [[1.2519, 1.5301, -0.206364], [4.0339, 1.2519, 0.206364], [1.5301, 4.3121, -0.206364], [4.3121, 4.0339, 0.206364], [0.278176, 0.0, 2.063465], [2.503824, 2.782, 2.063465], [1.2519, 1.5301, 4.333294], [4.0339, 1.2519, 3.920566], [1.5301, 4.3121, 4.333294], [4.3121, 4.0339, 3.920566], [-0.278176, 0.0, 6.190395], [3.060176, 2.782, 6.190395], [0.0, 0.0, 0.0], [2.782, 2.782, 0.0], [0.0, 0.0, 4.12693], [2.782, 2.782, 4.12693], [2.782, 0.0, 2.063465], [0.0, 2.782, 2.063465], [2.782, 0.0, 6.190395], [0.0, 2.782, 6.190395]]}, "structure_after_relaxing_A": {"symbols": ["O", "O", "O", "O", "O", "O", "O", "O", "O", "O", "O", "O", "Sc", "Sc", "Sc", "Sc", "La", "La", "La", "La"], "cell": [[5.564, 0.0, 0.0], [0.0, 5.564, 0.0], [0.0, 0.0, 8.314912]], "positions": [[1.123107, 1.661222, 7.889994], [3.905107, 1.120778, 0.424918], [1.658893, 4.443222, 7.889994], [4.440893, 3.902778, 0.424918], [0.504912, 0.129735, 2.078728], [2.277088, 2.911735, 2.078728], [1.123107, 1.661222, 4.582374], [3.905107, 1.120778, 3.732538], [1.658893, 4.443222, 4.582374], [4.440893, 3.902778, 3.732538], [5.059088, -0.129735, 6.236184], [3.286912, 2.652265, 6.236184], [0.0, 0.0, 0.0], [2.782, 2.782, 0.0], [0.0, 0.0, 4.157456], [2.782, 2.782, 4.157456], [2.845322, -0.208161, 2.078728], [-0.063322, 2.573839, 2.078728], [2.718678, 0.208161, 6.236184], [0.063322, 2.990161, 6.236184]]}}, {"material": "AgTa₀.₅Nb₀.₅O₃", "is_an_ordered_model_of_an_alloy": true, "strains_along_the_cell_vectors_in_the_plane_percent": [0.18, 0.18], "principal_strains_in_the_plane_percent": [0.18, 0.18], "strain_along_the_growth_percent": -0.04, "mean_bonds_A": {"Ta–O": 1.991, "Nb–O": 1.994}, "mean_B_O_B_angles_degrees": {"in the plane": 161.2, "across the plane": 161.4}, "electronic_permittivity_r2scan": 6.47, "share_of_exact_exchange": 0.154, "orbitals_of_the_edges_r2scan": {"valence": {"O 2p": 0.439, "Ag 4d": 0.557}, "conduction": {"Ta 5d": 0.408, "Nb 4d": 0.584}}, "gap_eV": {"r²SCAN": 1.898, "HSE06": 2.956, "dielectric-dependent hybrid": 2.851, "that hybrid with spin–orbit coupling": 2.76}, "structure_before_relaxing_A": {"symbols": ["O", "O", "O", "O", "O", "O", "O", "O", "O", "O", "O", "O", "Ta", "Nb", "Nb", "Ta", "Ag", "Ag", "Ag", "Ag"], "cell": [[5.564, 0.0, 0.0], [0.0, 5.564, 0.0], [0.0, 0.0, 7.846526]], "positions": [[1.2519, 1.5301, -0.196152], [4.0339, 1.2519, 0.196152], [1.5301, 4.3121, -0.196152], [4.3121, 4.0339, 0.196152], [0.278216, 0.0, 1.961632], [2.503784, 2.782, 1.961632], [1.5301, 1.2519, 4.119415], [4.3121, 1.5301, 3.727111], [1.2519, 4.0339, 4.119415], [4.0339, 4.3121, 3.727111], [-0.278216, 0.0, 5.884895], [3.060216, 2.782, 5.884895], [0.0, 0.0, 0.0], [2.782, 2.782, 0.0], [0.0, 0.0, 3.923263], [2.782, 2.782, 3.923263], [2.782, 0.0, 1.961632], [0.0, 2.782, 1.961632], [2.782, 0.0, 5.884895], [0.0, 2.782, 5.884895]]}, "structure_after_relaxing_A": {"symbols": ["O", "O", "O", "O", "O", "O", "O", "O", "O", "O", "O", "O", "Ta", "Nb", "Nb", "Ta", "Ag", "Ag", "Ag", "Ag"], "cell": [[5.564, 0.0, 0.0], [0.0, 5.564, 0.0], [0.000131, 0.140784, 7.851997]], "positions": [[1.223621, 1.695294, 7.624814], [4.008067, 1.225734, 0.226828], [1.556064, 4.479051, 7.625169], [4.340509, 4.00949, 0.227183], [0.321948, 0.035241, 1.96187], [2.460118, 2.817151, 1.964129], [1.558575, 1.297883, 4.153181], [4.337998, 1.626658, 3.69917], [1.226133, 4.078126, 4.152827], [4.005556, 4.406902, 3.698816], [5.242183, 0.105543, 5.890127], [3.104013, 2.887633, 5.887868], [0.0, 0.0, -0.0], [2.782, 2.782, 0.0], [6.5e-05, 0.070392, 3.925998], [2.782065, 2.852392, 3.925998], [2.775734, 0.034568, 1.962286], [0.006331, 2.817824, 1.963712], [2.788397, 0.106216, 5.889711], [-0.0062, 2.886961, 5.888285]]}}], "superlattice": {"thicknesses_A": {"AgTa₀.₅Nb₀.₅O₃": 21.6, "LaScO₃": 27.0}, "atoms_held": [1, 3, 6, 8, 11, 14, 17, 20, 23, 26, 29, 31, 34, 36, 39, 42, 45, 48, 51, 53, 56, 59, 63, 66, 70, 73, 76, 79, 82, 85, 89, 92, 95, 98, 102, 105, 108, 111, 115, 118], "structure_before_relaxing_A": {"symbols": ["O", "O", "O", "O", "O", "O", "O", "O", "O", "O", "O", "O", "O", "O", "O", "O", "O", "O", "O", "O", "O", "O", "O", "O", "O", "O", "O", "O", "O", "O", "O", "O", "O", "Ta", "Ta", "Ta", "Nb", "Nb", "Nb", "Nb", "Nb", "Ta", "Ta", "Ta", "Ag", "Ag", "Ag", "Ag", "Ag", "Ag", "Ag", "Ag", "Ag", "Ag", "Ag", "O", "O", "O", "O", "O", "O", "O", "O", "O", "O", "O", "O", "O", "O", "O", "O", "O", "O", "O", "O", "O", "O", "O", "O", "O", "O", "O", "O", "O", "O", "O", "O", "O", "O", "O", "O", "O", "O", "O", "Sc", "Sc", "Sc", "Sc", "Sc", "Sc", "Sc", "Sc", "Sc", "Sc", "Sc", "Sc", "Sc", "La", "La", "La", "La", "La", "La", "La", "La", "La", "La", "La", "La", "La"], "cell": [[5.564, 0.0, 0.0], [0.0, 5.564, 0.0], [0.00036, 0.387156, 48.616456]], "positions": [[1.22385, 1.941666, 48.389273], [1.223621, 1.695294, 7.624814], [1.223752, 1.836078, 15.476811], [4.008198, 1.366518, 8.078825], [4.008329, 1.507302, 15.930822], [1.556293, 4.725423, 48.389628], [1.556064, 4.479051, 7.625169], [1.556195, 4.619835, 15.477166], [4.34064, 4.150274, 8.07918], [4.340771, 4.291058, 15.931177], [0.321948, 0.035241, 1.96187], [0.322079, 0.176025, 9.813867], [0.32221, 0.316809, 17.665864], [2.460118, 2.817151, 1.964129], [2.460249, 2.957935, 9.816126], [2.46038, 3.098719, 17.668123], [1.558575, 1.297883, 4.153181], [1.558706, 1.438667, 12.005178], [1.558837, 1.579451, 19.857175], [4.337998, 1.626658, 3.69917], [4.338129, 1.767442, 11.551167], [4.33826, 1.908226, 19.403164], [1.226133, 4.078126, 4.152827], [1.226264, 4.21891, 12.004824], [1.226395, 4.359694, 19.856821], [4.005556, 4.406902, 3.698816], [4.005687, 4.547686, 11.550813], [4.005818, 4.68847, 19.40281], [5.242183, 0.105543, 5.890127], [5.242314, 0.246327, 13.742124], [3.104013, 2.887633, 5.887868], [3.104144, 3.028417, 13.739865], [3.104275, 3.169201, 21.591862], [0.0, -0.0, 0.0], [0.000131, 0.140784, 7.851997], [0.000262, 0.281568, 15.703994], [2.782131, 2.922784, 7.851997], [2.782262, 3.063568, 15.703994], [6.5e-05, 0.070392, 3.925998], [0.000196, 0.211176, 11.777995], [0.000327, 0.35196, 19.629992], [2.782065, 2.852392, 3.925998], [2.782196, 2.993176, 11.777995], [2.782327, 3.13396, 19.629992], [2.775734, 0.034568, 1.962286], [2.775865, 0.175352, 9.814283], [2.775996, 0.316136, 17.66628], [0.006331, 2.817824, 1.963712], [0.006462, 2.958608, 9.815709], [0.006593, 3.099392, 17.667706], [2.788397, 0.106216, 5.889711], [2.788528, 0.247, 13.741708], [5.5578, 2.886961, 5.888285], [5.557931, 3.027745, 13.740282], [5.558062, 3.168529, 21.592279], [1.123467, 2.048378, 23.246802], [1.123467, 2.048378, 31.561714], [1.123467, 2.048378, 39.876626], [3.905467, 1.507934, 24.096638], [3.905467, 1.507934, 32.41155], [3.905467, 1.507934, 40.726462], [3.905107, 1.120778, 0.424918], [1.659253, 4.830378, 23.246802], [1.659253, 4.830378, 31.561714], [1.659253, 4.830378, 39.876626], [4.441253, 4.289934, 24.096638], [4.441253, 4.289934, 32.41155], [4.441253, 4.289934, 40.726462], [4.440893, 3.902778, 0.424918], [0.505272, 0.516891, 25.750448], [0.505272, 0.516891, 34.06536], [0.505272, 0.516891, 42.380272], [2.277448, 3.298891, 25.750448], [2.277448, 3.298891, 34.06536], [2.277448, 3.298891, 42.380272], [1.123467, 2.048378, 28.254094], [1.123467, 2.048378, 36.569006], [1.123467, 2.048378, 44.883918], [3.905467, 1.507934, 27.404258], [3.905467, 1.507934, 35.71917], [3.905467, 1.507934, 44.034082], [1.659253, 4.830378, 28.254094], [1.659253, 4.830378, 36.569006], [1.659253, 4.830378, 44.883918], [4.441253, 4.289934, 27.404258], [4.441253, 4.289934, 35.71917], [4.441253, 4.289934, 44.034082], [5.059448, 0.257421, 21.592992], [5.059448, 0.257421, 29.907904], [5.059448, 5.821421, 38.222816], [5.059448, 5.821421, 46.537728], [3.287272, 3.039421, 29.907904], [3.287272, 3.039421, 38.222816], [3.287272, 3.039421, 46.537728], [0.00036, 0.387156, 23.67172], [0.00036, 0.387156, 31.986632], [0.00036, 0.387156, 40.301544], [2.78236, 3.169156, 23.67172], [2.78236, 3.169156, 31.986632], [2.78236, 3.169156, 40.301544], [2.782, 2.782, 0.0], [0.00036, 0.387156, 27.829176], [0.00036, 0.387156, 36.144088], [0.00036, 0.387156, 44.459], [2.78236, 3.169156, 27.829176], [2.78236, 3.169156, 36.144088], [2.78236, 3.169156, 44.459], [2.845682, 5.742995, 25.750448], [2.845682, 5.742995, 34.06536], [2.845682, 5.742995, 42.380272], [5.501038, 2.960995, 25.750448], [5.501038, 2.960995, 34.06536], [5.501038, 2.960995, 42.380272], [2.719038, 0.595317, 21.592992], [2.719038, 0.595317, 29.907904], [2.719038, 0.595317, 38.222816], [2.719038, 0.595317, 46.537728], [0.063682, 3.377317, 29.907904], [0.063682, 3.377317, 38.222816], [0.063682, 3.377317, 46.537728]]}, "structure_after_relaxing_A": {"symbols": ["O", "O", "O", "O", "O", "O", "O", "O", "O", "O", "O", "O", "O", "O", "O", "O", "O", "O", "O", "O", "O", "O", "O", "O", "O", "O", "O", "O", "O", "O", "O", "O", "O", "Ta", "Ta", "Ta", "Nb", "Nb", "Nb", "Nb", "Nb", "Ta", "Ta", "Ta", "Ag", "Ag", "Ag", "Ag", "Ag", "Ag", "Ag", "Ag", "Ag", "Ag", "Ag", "O", "O", "O", "O", "O", "O", "O", "O", "O", "O", "O", "O", "O", "O", "O", "O", "O", "O", "O", "O", "O", "O", "O", "O", "O", "O", "O", "O", "O", "O", "O", "O", "O", "O", "O", "O", "O", "O", "O", "Sc", "Sc", "Sc", "Sc", "Sc", "Sc", "Sc", "Sc", "Sc", "Sc", "Sc", "Sc", "Sc", "La", "La", "La", "La", "La", "La", "La", "La", "La", "La", "La", "La", "La"], "cell": [[5.564, 0.0, 0.0], [0.0, 5.564, 0.0], [0.00036, 0.387156, 48.616456]], "positions": [[1.187398, 1.858834, 48.099329], [1.223621, 1.695294, 7.624814], [1.208565, 1.853, 15.438661], [4.008198, 1.366518, 8.078825], [4.00785, 1.520356, 15.918025], [1.521095, 4.73241, 48.085577], [1.556064, 4.479051, 7.625169], [1.572735, 4.64392, 15.494228], [4.34064, 4.150274, 8.07918], [4.339786, 4.299219, 15.954446], [0.408007, 0.067505, 1.939522], [0.322079, 0.176025, 9.813867], [0.318769, 0.428075, 17.655982], [2.374128, 2.816873, 2.030591], [2.460249, 2.957935, 9.816126], [2.425112, 3.072462, 17.661524], [1.573149, 1.303126, 4.193516], [1.558706, 1.438667, 12.005178], [1.258606, 1.843907, 19.965327], [4.368997, 1.638303, 3.676789], [4.338129, 1.767442, 11.551167], [3.932001, 1.476478, 19.478409], [1.229369, 4.088344, 4.184836], [1.226264, 4.21891, 12.004824], [1.629186, 4.722363, 19.872753], [4.024266, 4.442049, 3.671966], [4.005687, 4.547686, 11.550813], [4.374754, 4.300713, 19.286844], [5.225351, 0.118268, 5.893797], [5.242314, 0.246327, 13.742124], [3.101915, 2.89609, 5.897391], [3.104144, 3.028417, 13.739865], [3.169427, 3.118821, 21.524556], [0.002781, -0.010161, 0.061476], [0.000131, 0.140784, 7.851997], [0.002574, 0.17663, 15.703734], [2.782131, 2.922784, 7.851997], [2.752322, 2.950228, 15.692814], [0.136046, 0.06937, 3.992795], [0.000196, 0.211176, 11.777995], [-0.027613, 0.430059, 19.636243], [2.907869, 2.883214, 3.871996], [2.782196, 2.993176, 11.777995], [2.817425, 3.237587, 19.613348], [2.834749, 0.067223, 1.944099], [2.775865, 0.175352, 9.814283], [2.771757, 0.254041, 17.619731], [0.018423, 2.786323, 1.906495], [0.006462, 2.958608, 9.815709], [0.010455, 3.021244, 17.658781], [2.810067, 0.123981, 5.910666], [2.788528, 0.247, 13.741708], [5.562345, 2.876896, 5.886214], [5.557931, 3.027745, 13.740282], [5.534564, 3.250606, 21.875479], [1.190913, 1.966435, 23.258955], [1.123467, 2.048378, 31.561714], [1.119933, 2.048685, 39.883125], [3.910195, 1.473162, 23.973733], [3.905467, 1.507934, 32.41155], [3.90279, 1.501514, 40.726961], [3.95838, 1.043967, 0.096605], [1.785437, 4.909704, 23.457367], [1.659253, 4.830378, 31.561714], [1.66229, 4.830974, 39.881791], [4.401329, 4.313423, 24.223218], [4.441253, 4.289934, 32.41155], [4.444416, 4.283636, 40.727564], [4.5141, 3.895935, 0.104541], [0.482665, 0.51487, 25.758739], [0.505272, 0.516891, 34.06536], [0.493455, 0.505653, 42.373112], [2.288841, 3.229855, 25.760036], [2.277448, 3.298891, 34.06536], [2.287457, 3.289997, 42.369895], [1.130102, 2.032663, 28.268399], [1.123467, 2.048378, 36.569006], [1.10832, 2.042771, 44.831904], [3.912156, 1.49492, 27.42133], [3.905467, 1.507934, 35.71917], [3.887361, 1.47018, 44.064043], [1.666754, 4.819438, 28.241731], [1.659253, 4.830378, 36.569006], [1.672232, 4.830241, 44.830569], [4.451922, 4.268823, 27.422027], [4.441253, 4.289934, 35.71917], [4.462819, 4.254766, 44.070737], [5.190128, 0.145902, 21.52428], [5.06184, 0.249258, 29.913584], [5.059448, 5.821421, 38.222816], [5.127559, 5.841159, 46.548776], [3.287624, 3.033704, 29.915113], [3.287272, 3.039421, 38.222816], [3.229453, 3.046343, 46.511812], [0.027762, 0.319741, 23.697813], [0.00036, 0.387156, 31.986632], [-0.003278, 0.383684, 40.293759], [2.77118, 3.162773, 23.695223], [2.78236, 3.169156, 31.986632], [2.785458, 3.165679, 40.295148], [2.787579, 2.794571, 0.029488], [0.000999, 0.374353, 27.835479], [0.00036, 0.387156, 36.144088], [0.013357, 0.371365, 44.438462], [2.788867, 3.153804, 27.834356], [2.78236, 3.169156, 36.144088], [2.771502, 3.15511, 44.447987], [2.850009, 5.731482, 25.742363], [2.845682, 5.742995, 34.06536], [2.839143, 5.734301, 42.375612], [5.509904, 2.940493, 25.764449], [5.501038, 2.960995, 34.06536], [5.508162, 2.953259, 42.37651], [2.720977, 0.585484, 21.779482], [2.719778, 0.588372, 29.902208], [2.719038, 0.595317, 38.222816], [2.747167, 0.570129, 46.497177], [0.062587, 3.370144, 29.905204], [0.063682, 3.377317, 38.222816], [0.021771, 3.337405, 46.501116]]}}, "run_times": ["r²SCAN relaxation of a strained layer in the DFT code, 4 runs (20 atoms): 40 to 68 s each on 16 vCPUs (Intel Xeon).", "r²SCAN bands and permittivity of a strained layer in the DFT code, 2 runs (20 atoms): 164 to 445 s each on 16 vCPUs (Intel Xeon).", "r²SCAN, HSE06, dielectric-dependent hybrid and spin–orbit levels of a strained layer in the DFT code, 2 runs (20 atoms): 159 to 454 s each on 16 vCPUs (Intel Xeon).", "r²SCAN relaxation of the superlattice (120 atoms): 641 s on 16 vCPUs (Intel Xeon)."]}